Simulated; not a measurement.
{"property": "formation energy and charge levels of a defect in a 2D semiconductor or insulator", "host": "monolayer ZrS₂ (1T)", "formula": "ZrS2", "defect": "Al on a site of S", "symbol": "Al_S", "series": ["Atoms on a site of S, in monolayer ZrS₂, with what is put in changing", "Monolayers with Al on the site of an anion, with the host changing"], "method": "Plane-wave PAW DFT in our DFT code, on a free-standing monolayer that repeats only in its plane, with no symmetry and no vibrations. r²SCAN+rVV10 made 73 rough relaxations in a cell of 36 sites at one k-point, from different sites, remade bonds, random moves and net spins, and from the lowest neutral shapes among 120 relaxations in a learned potential. The search had no starts from the learned potential PET-MAD. In 3,051 other cases its starts gave a neutral form over 0.1 eV (4% of a typical gap) below the other first starts' in 1.0%, and such a form of another defect in 2.4%. That test covered only neutral states. r²SCAN+rVV10 relaxed the lowest few at each charge in the main cell of 108 sites at Γ, and HSE06, which has no dispersion here, relaxed the lowest few of those, and each charge's shape at the next. r²SCAN+rVV10 also tried HSE06's lowest. rev-vdW-DF2 relaxed only r²SCAN+rVV10's lowest, or failing that HSE06's. Each of these three functionals has its own lattice, which is held. Forces were brought under 0.025 eV/Å. The charges from −2 to +2 were tried. The screened hybrid is a single point on HSE06's structure. It is r²SCAN with a share of exact exchange that follows the sheet's calculated screening, from 9% at short range to 100% at long range. Spin–orbit coupling is only in the values that name it, which are single points with any moment along the normal. Each listed charge's lowest state in the main cell was tested by our DFT code's search for lower electronic states. A charged cell is corrected to a lone defect by our own form of the dielectric-slab correction (after Komsa and others, Phys. Rev. X 4, 031044), with r²SCAN+rVV10's static polarisabilities and the far atoms' potentials.", "lab_check_and_known_error": "This kind missed its lab check for levels, sites and ionisation energies, and passed it for the type of doping. The levels were measured by tunnelling in Mo and W dichalcogenides on substrates, while these sheets are free, and are themselves uncertain by 0.1 to 0.35 eV. With spin–orbit shifts added, HSE06's one-electron levels missed 21 measured depths by 0.30 eV on average (14% of the gap, against a mark of 10%), mostly by being shallower, and ordered 87% of clearly different pairs rightly. Its charge transition levels missed 12 by 0.29 eV (15%), the screened hybrid's by 0.27 (14%), and both ordered only 55% rightly. HSE06 had the measured type of doping in 24 of 26 cases, and the site, shape or spin in 10 of 14, some of them measured on thicker crystals, and two hosts' ionisation energies missed by 3% on average. Before doubtful measurements were set aside those were 25 of 29, 10 of 15 and, for three hosts, 6%. No formation energy was checked against a measurement. In r²SCAN+rVV10, and mostly in Mo and W dichalcogenides, a cell about twice as large moved formation energies and levels by 0.02 eV on average (under 1% of the mean energy or gap), though a shallow carrier's can move by 0.2. In that functional VASP repeated 49 formation energies to 0.02 eV on average (0.7% of their mean size), and 99 levels to under 0.01 eV (0.3% of the gap). In 59 cases from across this kind, a search with three times the starts found an HSE06 state that was over 0.1 eV lower (4% of a typical gap) at 10 of 195 charges, by up to 0.85 eV, though at none in a Mo or W dichalcogenide.", "definitions": "A defect counts as named while its guests stay near their sites and no other atom leaves its own by most of a bond. Other defects of the same atoms, such as swaps, weren't searched in full. Charge transition levels are thermodynamic, between the lowest shapes and spins found at each charge, and include the weakly screened energy of charging a sheet in vacuum. Of the band gaps, only the screened hybrid's and G₀W₀'s have that energy too, so a level just beyond another method's edge (a negative depth) can be inside a free sheet's gap. The screened hybrid's depths can be a few tenths of an eV too large, as its gap is mostly wider than G₀W₀'s and lacks spin–orbit coupling. A substrate or a dielectric would narrow the gap, and make donors and acceptors shallower. A carrier spreads over the cell if its mean weight on the outer half of the atoms is over 60% of that on all. A charge that is only such a carrier isn't counted, and a method that doesn't hold a charge has no value for its levels. A defect that is positive at mid-gap acts as a donor, and one that is negative as an acceptor, while a neutral one may still be a deep trap. There two charges are given where a level lies within 0.1 eV, and a neutral defect's spread carrier counts as given up. The screening length is 2π times the in-plane polarisability. One-electron levels are Kohn–Sham eigenvalues above that method's valence band, aligned by the far atoms with no charge correction. They're among the ten bands on either side of the last filled one, less those that spread over the cell. Without spin or spin–orbit coupling each holds two electrons. HSE06's solid reservoirs have r²SCAN+rVV10's cells, which are scaled to its own minimum unless they hold layers, chains or molecules. In a limit that is rich in one of the host's elements, the monolayer sets the other's, and no further compound is considered. A method in which the monolayer is unstable against its elements has no such limits. Heights count from the bent sheet, and nearest atoms are in Å from the defect's middle, with z along the normal. Moments are Hirshfeld's. A small v is a vacancy.", "notes": ["Al_S(+1) is counted, in r²SCAN+rVV10 and the runs that start from it, with a net spin of 2 μB.", "Al_S(+1) has another spin within 0.05 eV in HSE06, so its spin is undecided.", "Al_S(0) has another spin within 0.05 eV in HSE06, so its spin is undecided.", "At the charge -1, r²SCAN+rVV10 didn't hold a further electron at the defect.", "At the charge -2, r²SCAN+rVV10 didn't hold a further electron at the defect.", "The charge +3 wasn't tried, and may be stable too."], "host_values": {"lattice_constants_Å": {"HSE06": [3.678], "r²SCAN+rVV10": [3.678], "rev-vdW-DF2": [3.664]}, "bonds_in_HSE06_Å": {"Zr–S": [2.56]}, "band_gap_eV": {"HSE06": 2.05, "screened hybrid": 2.86, "r²SCAN+rVV10": 1.54, "rev-vdW-DF2": 1.14, "r²SCAN+rVV10 with spin–orbit coupling": 1.49, "G₀W₀ from r²SCAN, on HSE06's structure": 2.77}, "valence_band_from_the_vacuum_eV": {"HSE06": -7.11, "screened hybrid": -7.51, "r²SCAN+rVV10": -6.8, "rev-vdW-DF2": -6.59, "r²SCAN+rVV10 with spin–orbit coupling": -6.76}, "static_screening_length_in_r²SCAN+rVV10_Å": 122.3, "carriers_trapped_by_the_perfect_sheet": {"about": "In the same cells and methods, the sheet with no defect was searched for a pair of holes or of electrons that traps itself, from joined atoms and broken bonds, and in HSE06 for a single carrier, from a few distortions. A positive depth means that they are lower trapped than in the band, and a negative one that the state is metastable. No barrier to trapping was calculated, and none of this was checked against a measurement.", "states": [{"carriers": "two holes", "structure_in_HSE06": "Of the host's atoms, these have drawn together: S–S from 3.68 to 2.08 Å. Of the host's atoms, these have drawn apart: S–Zr from 2.56 to 3.67 Å (×2). The sheet bends by 0.3 Å across the cell.", "transition": "(+2/0)", "above_the_valence_band_eV": {"HSE06": -0.04, "screened hybrid": 0.24, "r²SCAN+rVV10": -0.44}}]}, "formation_energy_eV_per_formula_unit": {"HSE06": -5.29, "r²SCAN+rVV10": -5.19, "rev-vdW-DF2": -4.7}}, "formation_energy_when_neutral_eV": {"caution": "Some of these results are doubtful; see the notes after them.", "from fcc Al and α-S": {"HSE06": 4.43, "r²SCAN+rVV10": 4.29, "rev-vdW-DF2": 3.54}, "on the two limits": "They are lower bounds, since a guest's own compounds with the host's elements may form first, which can raise them by several eV.", "Zr-rich, with Al from fcc Al": {"HSE06": 1.78, "r²SCAN+rVV10": 1.69, "rev-vdW-DF2": 1.19}, "S-rich, with Al from fcc Al": {"HSE06": 4.43, "r²SCAN+rVV10": 4.29, "rev-vdW-DF2": 3.54}, "notes_on_the_results": {"caution": ["The defect overlaps its images, so this value depends on the cell's size. In r²SCAN+rVV10 it moves by +0.20 eV from Γ to the zone's boundary. In r²SCAN+rVV10 and rev-vdW-DF2 a carrier spreads over the cell, unlike in HSE06."]}}, "charge_with_the_Fermi_level_at_mid_gap": {"HSE06": "+2", "screened hybrid": "+2", "r²SCAN+rVV10": "+2", "rev-vdW-DF2": "+2 or +1"}, "charges_stable_within_the_gap": {"HSE06": [2, 1, 0], "screened hybrid": [2, 1, 0]}, "charge_transition_levels": [{"transition": "(+2/+1)", "caution": "Some of these results are doubtful; see the notes after them.", "from_the_vacuum_eV": {"HSE06": -5.64, "screened hybrid": -5.63, "r²SCAN+rVV10": -5.78, "rev-vdW-DF2": -5.96, "r²SCAN+rVV10 with spin–orbit coupling": -5.78}, "above_the_valence_band_eV": {"HSE06": 1.47, "screened hybrid": 1.88, "r²SCAN+rVV10": 1.02, "rev-vdW-DF2": 0.64, "r²SCAN+rVV10 with spin–orbit coupling": 0.98}, "below_the_conduction_band_eV": {"HSE06": 0.58, "screened hybrid": 0.98, "r²SCAN+rVV10": 0.51, "rev-vdW-DF2": 0.5, "r²SCAN+rVV10 with spin–orbit coupling": 0.51}, "notes_on_the_results": {"caution": ["In r²SCAN+rVV10, rev-vdW-DF2 and r²SCAN+rVV10 with spin–orbit coupling a carrier spreads over the cell, unlike in HSE06. At the charge +1, r²SCAN+rVV10 has another shape or spin than HSE06, and rev-vdW-DF2 starts from that."]}}, {"transition": "(+1/0)", "caution": "Some of these results are doubtful; see the notes after them.", "from_the_vacuum_eV": {"HSE06": -5.32, "screened hybrid": -5.35, "r²SCAN+rVV10": -5.46, "rev-vdW-DF2": -5.66, "r²SCAN+rVV10 with spin–orbit coupling": -5.46}, "above_the_valence_band_eV": {"HSE06": 1.79, "screened hybrid": 2.16, "r²SCAN+rVV10": 1.34, "rev-vdW-DF2": 0.93, "r²SCAN+rVV10 with spin–orbit coupling": 1.3}, "below_the_conduction_band_eV": {"HSE06": 0.26, "screened hybrid": 0.7, "r²SCAN+rVV10": 0.2, "rev-vdW-DF2": 0.2, "r²SCAN+rVV10 with spin–orbit coupling": 0.2}, "notes_on_the_results": {"caution": ["In r²SCAN+rVV10, rev-vdW-DF2 and r²SCAN+rVV10 with spin–orbit coupling a carrier spreads over the cell, unlike in HSE06. At the charge +1, r²SCAN+rVV10 has another shape or spin than HSE06, and rev-vdW-DF2 starts from that."]}}], "agreement_of_the_methods": "HSE06, r²SCAN+rVV10 and rev-vdW-DF2 agree on the sign of the formation energy from the elements, and span 0.89 eV, or 20% of the largest. HSE06, screened hybrid, r²SCAN+rVV10 and rev-vdW-DF2 agree on its charge at mid-gap, though a level lies close to there. From the vacuum, the 4 functionals' (+2/+1) levels span 0.33 eV, or 16% of HSE06's gap. From the vacuum, the 4 functionals' (+1/0) levels span 0.34 eV, or 17% of HSE06's gap.", "states": [{"charge": 2, "method": "HSE06", "net_spin_μB": 1, "structure": "One Al lies 0.65 Å beyond the sheet's outer plane of atoms, bridging two atoms, with 2 S at 2.42 Å and 2 Zr at 3.12 Å. A site of S is empty, and around it Zr–Zr is 3.91 and 4.02 (×2) Å, against 3.68 Å in the perfect sheet. The sheet bends by 0.4 Å across the cell.", "largest_moments_μB": ["Al 0.46", "Zr 0.11", "Zr 0.11"], "Bader_charges_e": ["Al +0.77"], "one_electron_levels_in_the_gap_eV": {"HSE06": ["0.01: up, filled, 67% on S, 23% on Al, 10% on Zr", "1.34: up, filled, 39% on Al, 35% on Zr, 26% on S", "0.17: down, filled, 53% on S, 31% on Al, 16% on Zr"], "r²SCAN+rVV10 with spin–orbit coupling": ["0.07: filled", "1.08: filled"]}, "charge_correction_eV": 1.84, "nearest_atoms": ["Al 0.00 0.73 1.74", "S -1.71 2.33 1.10", "S 1.71 2.33 1.10", "Zr 0.00 -3.12 -0.45", "Zr 1.96 0.39 -0.67", "Zr -1.95 0.39 -0.67", "S 3.47 -0.65 1.09", "S -3.47 -0.65 1.09", "S 1.75 -3.81 1.20", "S -1.75 -3.81 1.20", "Zr 0.00 3.58 -0.45", "S 0.00 1.46 -1.91", "S 1.80 -1.85 -1.74", "S -1.80 -1.85 -1.74"], "next_states_found": [{"higher_by_eV": {"HSE06": 0.06}, "net_spin_μB": 1, "structure": "One Al lies 0.59 Å outwards and 1.28 Å sideways from a site of S, with 2 S at 2.46 Å and 1 Zr at 2.88 Å. From it, that site's other neighbours are 2 Zr at 3.79 Å. The sheet bends by 0.5 Å across the cell."}]}, {"charge": 1, "method": "HSE06", "net_spin_μB": 0, "structure": "One Al lies 0.73 Å beyond the sheet's outer plane of atoms, bridging two atoms, with 2 S at 2.40 Å and 3 Zr at 3.12 (×2) and 3.54 Å. A site of S is empty, and around it Zr–Zr is 3.80 and 4.02 (×2) Å, against 3.68 Å in the perfect sheet. The sheet bends by 0.3 Å across the cell.", "Bader_charges_e": ["Al +0.73"], "one_electron_levels_in_the_gap_eV": {"HSE06": ["0.08: filled, 58% on S, 27% on Al, 15% on Zr", "1.60: filled, 44% on Zr, 30% on S, 26% on Al"], "r²SCAN+rVV10 with spin–orbit coupling": ["0.03: filled", "1.03: filled"]}, "charge_correction_eV": 0.49, "nearest_atoms": ["Al 0.00 0.77 1.90", "S 1.70 2.32 1.22", "S -1.70 2.32 1.22", "Zr -1.90 0.37 -0.55", "Zr 1.90 0.37 -0.55", "Zr 0.00 -3.17 -0.36", "S 3.48 -0.69 1.17", "S -3.49 -0.69 1.17", "Zr 0.00 3.48 -0.37", "S -1.76 -3.87 1.28", "S 1.76 -3.87 1.28", "S 1.78 -1.87 -1.64", "S -1.78 -1.87 -1.64", "S 0.00 1.45 -1.89"], "next_states_found": [{"higher_by_eV": {"HSE06": 0.01}, "net_spin_μB": 2, "structure": "One Al lies 0.61 Å beyond the sheet's outer plane of atoms, bridging two atoms, with 2 S at 2.41 Å and 3 Zr at 3.08 (×2) and 3.54 Å. A site of S is empty, and around it Zr–Zr is 3.92 and 4.05 (×2) Å, against 3.68 Å in the perfect sheet. The sheet bends by 0.3 Å across the cell."}, {"higher_by_eV": {"HSE06": 0.11}, "net_spin_μB": 2, "structure": "One Al lies 0.60 Å outwards and 1.29 Å sideways from a site of S, with 2 S at 2.47 Å and 1 Zr at 2.87 Å. From it, that site's other neighbours are 2 Zr at 3.80 Å. The sheet bends by 0.5 Å across the cell."}]}, {"charge": 0, "method": "HSE06", "net_spin_μB": 1, "structure": "One Al lies 0.68 Å beyond the sheet's outer plane of atoms, bridging two atoms, with 2 S at 2.39 Å and 3 Zr at 3.07 (×2) and 3.49 Å. A site of S is empty, and around it Zr–Zr is 3.78 and 4.03 (×2) Å, against 3.68 Å in the perfect sheet. The sheet bends by 0.3 Å across the cell.", "largest_moments_μB": ["Al -0.26", "Zr 0.16", "Zr 0.12", "Zr 0.12", "Zr 0.06", "Zr 0.06"], "Bader_charges_e": ["Al +0.72"], "one_electron_levels_in_the_gap_eV": {"HSE06": ["0.08: up, filled, 58% on S, 25% on Al, 17% on Zr", "1.64: up, filled, 52% on Zr, 34% on S, 14% on Al", "1.84: up, filled, 60% on Zr, 38% on S", "0.00: down, filled, 67% on S, 21% on Al, 12% on Zr", "1.44: down, filled, 37% on Zr, 36% on Al, 27% on S"], "r²SCAN+rVV10 with spin–orbit coupling": ["1.02: filled"]}, "nearest_atoms": ["Al 0.00 0.77 1.85", "S -1.70 2.33 1.25", "S 1.70 2.33 1.25", "Zr -1.89 0.39 -0.53", "Zr 1.89 0.39 -0.53", "Zr 0.00 -3.17 -0.37", "Zr 0.00 3.48 -0.35", "S 3.49 -0.69 1.17", "S -3.49 -0.69 1.17", "S -1.75 -3.88 1.27", "S 1.75 -3.88 1.27", "S 1.78 -1.86 -1.64", "S -1.78 -1.86 -1.64", "S 0.00 1.43 -1.89"], "next_states_found": [{"higher_by_eV": {"HSE06": 0.03}, "net_spin_μB": 3, "structure": "One Al lies 0.60 Å beyond the sheet's outer plane of atoms, bridging two atoms, with 2 S at 2.41 Å and 3 Zr at 3.07 (×2) and 3.53 Å. A site of S is empty, and around it Zr–Zr is 3.93 and 4.05 (×2) Å, against 3.68 Å in the perfect sheet. The sheet bends by 0.3 Å across the cell."}, {"higher_by_eV": {"HSE06": 0.1}, "net_spin_μB": 1, "structure": "One Al lies 0.51 Å outwards and 1.19 Å sideways from a site of S, with 2 S at 2.44 Å and 3 Zr at 2.89 and 3.54 (×2) Å. The sheet bends by 0.5 Å across the cell."}]}], "lowest_neutral_shapes_of_the_search": [{"method": "r²SCAN+rVV10, roughly, in the small cell", "above_the_lowest_eV": 0.0, "net_spin_μB": 1, "structure": "One Al lies 0.65 Å beyond the sheet's outer plane of atoms, bridging two atoms, with 2 S at 2.37 and 2.39 Å and 3 Zr at 3.04 (×2) and 3.44 Å. A site of S is empty, and around it Zr–Zr is 3.80 and 4.01 (×2) Å, against 3.68 Å in the perfect sheet."}, {"method": "r²SCAN+rVV10, roughly, in the small cell", "above_the_lowest_eV": 0.08, "net_spin_μB": 1, "structure": "One Al lies 0.59 Å outwards and 1.32 Å sideways from a site of S, with 2 S at 2.44 Å and 1 Zr at 2.84 Å. From it, that site's other neighbours are 2 Zr at 3.73 and 3.75 Å. The sheet bends by 0.2 Å across the cell."}, {"method": "r²SCAN+rVV10, roughly, in the small cell", "above_the_lowest_eV": 0.52, "net_spin_μB": 3, "structure": "One Al lies 0.54 Å outwards and 0.06 Å sideways from a site of S, with 3 Zr at 3.05 (×2) and 3.09 Å."}], "run_times": ["r²SCAN+rVV10 single point in our DFT code (36 atoms): 11 s on 4 vCPUs (AMD EPYC).", "r²SCAN+rVV10 rough relaxations of the search, up to eight in turn, in our DFT code, 17 runs (36 atoms): 60 to 1,788 s each on 4 vCPUs (AMD EPYC 9755).", "relaxations with a learned potential, and not DFT (36 atoms): 4 s on one shared H100.", "r²SCAN+rVV10 single point in our DFT code, 5 runs (108 atoms): 29 to 178 s each on 16 vCPUs (AMD EPYC, AMD EPYC 9755, Intel Xeon Platinum 8488C).", "r²SCAN+rVV10 relaxation in our DFT code, 13 runs (108 atoms): 121 to 1,039 s each on 16 vCPUs (AMD EPYC 9755).", "HSE06 single point in our DFT code (108 atoms): 15 s on one H200.", "HSE06 relaxation in our DFT code, 8 runs (108 atoms): 13 to 36 s each on one H100.", "HSE06 search for a lower electronic state in our DFT code, 5 runs (108 atoms): 29 to 64 s each on one H100.", "r²SCAN+rVV10 search for a lower electronic state in our DFT code, 5 runs (108 atoms): 287 to 673 s each on 16 vCPUs (AMD EPYC 9755, Intel Xeon 6975P-C).", "screened hybrid single point in our DFT code (108 atoms): 24 s on one H100.", "screened hybrid single point with a search for a lower electronic state in our DFT code, 3 runs (108 atoms): 45 to 121 s each on one H100.", "rev-vdW-DF2 single point in our DFT code (108 atoms): 21 s on 16 vCPUs (AMD EPYC).", "rev-vdW-DF2 relaxation with a search for a lower electronic state in our DFT code, 3 runs (108 atoms): 215 to 417 s each on 16 vCPUs (AMD EPYC 9755, Intel Xeon 6975P-C).", "r²SCAN+rVV10 spin–orbit single point in our DFT code (108 atoms): 16 s on one H200.", "r²SCAN+rVV10 spin–orbit single point with a search for a lower electronic state in our DFT code, 3 runs (108 atoms): 35 to 41 s each on one H100."]}